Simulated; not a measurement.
{"formula": "Lu2(SO4)3", "space_group": "R-3c", "property": "refractive index and optical absorption", "method": {"name": "r²SCAN by independent particles, moved to HSE06's gap, without excitons, local fields, phonons or spin–orbit coupling", "program": "dft", "known_error": "In our tests on 54 crystals with direct gaps over 1.2 eV, it missed the refractive index measured below the gap by 3% on average, while Abbe numbers were about a quarter too high, and absorption near the edge was often only half the measured."}, "notes": ["r²SCAN puts lutetium's filled 4f level too high, so it may form the valence top here or mix into it, where a real crystal's doesn't.", "The onsets share the error of HSE06's gap. In our tests on 19 crystals other than halides to which it gave over 6 eV, HSE06 missed the measured gap, mostly an edge of absorption, by 0.65 eV on average, and was usually too narrow.", "The remaining notes are on the crystal's structure and ground state.", "The gap in r²SCAN is typically 20 to 30% too narrow, by our tests."], "structure": {"cell": {"a": 9.074, "c": 23.416}, "sites": [["Lu", "12c", 0, 0, 0.1438], ["S", "18e", 0.2855, 0, 0.25], ["O", "36f", 0.0283, 0.2071, 0.1993], ["O", "36f", 0.0296, 0.2122, 0.9081]], "relaxed_in": "r²SCAN", "starting_structure": "a calculated one from the Materials Project"}, "values": {"refractive_index_at_long_wavelengths": 1.55, "electronic_permittivity": 2.4, "refractive_index_at_589_nm": 1.56, "birefringence_at_long_wavelengths": 0.003, "birefringence_at_589_nm": 0.003, "abbe_number": 69, "onset_of_direct_absorption_at_1_per_μm_eV": 8.27, "onset_above_band_gap_eV": 0.47, "onset_of_direct_absorption_at_10_per_μm_eV": 8.34, "direct_absorption_at_589_nm_per_μm": 0, "efficiency_of_an_ideal_solar_cell_0.5_μm_thick_by_direct_absorption_percent": 0.0}, "ground_state": {"method": "r²SCAN", "program": "dft", "energy_above_hull_meV_per_atom": 0, "magnetic_order": "none"}, "notes_on_the_results": {"notes": ["Every transition is moved up by 1.12 eV, which makes the least direct gap 7.79 eV, as in HSE06. That is also its band gap.", "The transition across r²SCAN's least direct gap, at Γ, is forbidden or nearly so: its Kane energy 2|p|²/m is under 0.01 eV. The first transition at that point whose mean Kane energy is 1 eV or more lies 0.69 eV higher.", "Direct absorption that is under 1 per μm, but can still matter in a thick piece, begins at the least direct gap of 7.79 eV.", "The polarisations' onsets lie close together: their spread, from where one reaches 1 per μm to where all do, is 0.01 eV.", "Up to 15 eV, the mean ε₂, smoothed by 0.1 eV, has peaks of 2.6 at 9.0 eV and 3.5 at 11.7 eV.", "The remaining notes are on the crystal's structure and ground state.", "An estimate puts this formula's other structure higher. It rests on a stored DFT result in the DFT code's r²SCAN+rVV10, shifted by a fit to the scale of the DFT code's r²SCAN. Only the shift depends on a structure that a learned potential relaxed."]}, "run_times": {"this_property": ["HSE06 single point (34 atoms, 2×2×2 k-mesh): 18 s on 16 vCPUs (Intel Xeon).", "r²SCAN single point with independent-particle optics (34 atoms, 3×3×3 k-mesh, 290 bands, k·p interpolation between the k-points): 2.3 min on 4 vCPUs (Intel Xeon).", "r²SCAN single point with independent-particle optics (34 atoms, 3×3×3 k-mesh, 1 k-point for the optics, 103 empty bands): 60 s on 4 vCPUs (Intel Xeon).", "Together these used 18 vCPU-minutes."]}}